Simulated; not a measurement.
{"formula": "Sc3GaAl", "space_group": "Cmcm", "property": "plasma frequency and Fermi velocity", "method": {"name": "r²SCAN", "program": "The DFT code and BoltzTraP2 26.3.1", "known_error": "In our tests on 28 metals, its plasma frequencies missed the measured ones by 13% in the median and were mostly too high, most of all in the magnets Fe and FeSn, at 1.7 and 2.6 times the measured."}, "notes": ["BoltzTraP2 interpolated the bands from 456 irreducible k-points. The sums over the Fermi surface are at 300 K, without spin–orbit coupling. The plasma frequency is Drude's, unscreened. All electrons are taken to have one mean free path λ, which isn't calculated. Correlations that make electrons heavier are left out.", "These are the figures of the magnetic order that is given, and can change much with that order.", "The remaining notes are on the crystal's structure and ground state.", "r²SCAN can give a metal moments that are too large, or that the real one lacks, and can choose the wrong order."], "caution": "The crystal's structure or ground state is in some doubt; see the notes after the results.", "values": {"plasma_frequency_eV": 3.06, "rms_fermi_velocity_1e5_m_per_s": 3.94, "resistivity_times_mean_free_path_1e-16_ohm_m2": 22.5, "lowest_plasma_frequency_eV": 2.5, "highest_plasma_frequency_eV": 3.32, "resistivity_times_mean_free_path_along_best_axis_1e-16_ohm_m2": 20.0, "resistivity_times_mean_free_path_along_worst_axis_1e-16_ohm_m2": 29.0, "spin_polarisation_of_current_percent": 27}, "structure": {"cell": {"a": 4.769, "b": 17.741, "c": 4.764}, "sites": [["Sc", "4c", 0, 0.0594, 0.25], ["Sc", "4c", 0, 0.2498, 0.25], ["Sc", "4c", 0, 0.4393, 0.25], ["Ga", "4c", 0, 0.654, 0.25], ["Al", "4c", 0, 0.8462, 0.25]], "relaxed_in": "r²SCAN", "starting_structure": "a calculated one from the Alexandria database"}, "ground_state": {"method": "r²SCAN", "program": "dft", "energy_above_hull_meV_per_atom": 83, "magnetic_order": "ferromagnetic", "kind_of_order_is_decided_in_this_method": false}, "notes_on_the_results": {"notes": ["The plasma frequency is 3.32 eV along c, 3.29 along a and 2.50 along b, with a root mean square of 3.06.", "The resistivity times λ is 20.0 × 10⁻¹⁶ Ω m² along c, 20.4 along a and 29.0 along b, with a harmonic mean of 22.5.", "The mean plasma frequency is 2.44 eV for the majority spin and 1.84 eV for the minority spin, which add in squares. In these sums the two spins have 0.22 and 0.24 states per eV and atom, with root-mean-square velocities of 4.52 and 3.31 × 10⁵ m/s. With one relaxation time, the current's spin polarisation is 27%, in favour of the majority spin.", "The remaining notes are on the crystal's structure and ground state.", "The magnetic order is undecided, since the lowest states are too close to rank with confidence."]}, "run_times": {"this_property": ["r²SCAN single point with band energies, 5 runs (10 atoms, 448 k-points, spin-polarised): from 22 s to 54 s (both of those: bands at 320 k-points) on 16 vCPUs, summing to 3.2 min.", "BoltzTraP2, band interpolation and Boltzmann transport, 3 runs (10 atoms): from 3 s (9 bands, 79 irreducible k-points) to 4 s (11 bands, 456 irreducible k-points) on 4 vCPUs (Intel Xeon), summing to 11 s.", "Together these used 52 vCPU-minutes."]}}